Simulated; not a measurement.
{"formula": "ScRhB4", "space_group": "Cmmm", "property": "relaxed structure and formation energy", "method": {"name": "r²SCAN", "program": "dft", "known_error": "On alloys and other crystals with few anions or none in our tests, it missed measured formation enthalpies by 0.05 eV per atom and volumes by 1.5% on average. Its competing phases and elements may have used any of our builds. Put on one zero, their energies agreed within 0.13 meV per atom in nine of ten, but about one magnetic run in fifty ended in another state."}, "notes": ["A learned potential took the relaxation's first steps, and DFT finished it. No distortion of lower symmetry was looked for, except any that an order of spins or orbitals brings, so the crystal may be unstable against one.", "The hull is built from a list of measured and predicted phases of these elements, in the same method. Most of those were relaxed by a learned potential and then loosely by DFT, which in a few left the potential's cell as it was.", "In our tests the cohesive energies of 22 transition metals missed by 0.4 eV per atom on average, and a compound carries its elements' errors in proportion.", "The states at the Fermi level are averaged over about 0.1 eV.", "A label such as B1 counts that element's sites, in the structure's order.", "The formation energy is relative to hcp Sc (ferromagnetic in r²SCAN, unlike the real metal; the moments lower that metal by about 40 meV per Sc atom), fcc Rh and α-rhombohedral B."], "structure": {"cell": {"a": 7.236, "b": 9.174, "c": 3.416}, "sites": [["Sc", "4i", 0, 0.2027, 0], ["Rh", "4g", 0.3094, 0, 0], ["B", "4h", 0.1177, 0, 0.5], ["B", "4j", 0, 0.4058, 0.5], ["B", "8q", 0.222, 0.3393, 0.5]], "relaxed_in": "r²SCAN", "before_relaxation": {"source": "a calculated one, made by putting other elements into a structure from the Materials Project or the Crystallography Open Database and relaxing it with the learned potential PET-OMat", "space_group": "Cmmm", "cell": {"a": 7.259, "b": 9.194, "c": 3.422}, "sites": [["Sc", "4i", 0, 0.2022, 0], ["Rh", "4g", 0.3105, 0, 0], ["B", "4h", 0.118, 0, 0.5], ["B", "4j", 0, 0.4055, 0.5], ["B", "8q", 0.2227, 0.3395, 0.5]]}}, "values": {"formation_energy_eV_per_atom": -0.655, "energy_above_hull_meV_per_atom": 8, "cohesive_energy_eV_per_atom": 6.36, "band_gap_eV": 0.0, "states_at_fermi_level_per_eV_per_atom": 0.19, "unenhanced_sommerfeld_coefficient_mJ_per_K2_per_mol_of_atoms": 0.44, "density_g_per_cm3": 5.6, "volume_Å3_per_atom": 9.45, "magnetic_order": "none", "dimensions_of_bonding": 3, "is_polar": false, "nearest_neighbours_Å": {"B–B": 1.69, "Rh–B": 2.2, "Sc–B": 2.53}, "neighbours": {"Sc": "14 B (2 at 2.53, 8 at 2.66 and 4 at 2.67 Å), 4 Rh (2 at 2.91 and 2 at 3.06 Å) and 2 Sc at 3.42 Å", "Rh": "10 B (2 at 2.20, 4 at 2.27 and 4 at 2.36 Å), 1 Rh at 2.76 Å and 4 Sc (2 at 2.91 and 2 at 3.06 Å)", "B1": "3 B (1 at 1.70 and 2 at 1.88 Å), 2 Rh at 2.20 Å and 4 Sc at 2.66 Å", "B2": "3 B (2 at 1.72 and 1 at 1.73 Å), 4 Rh at 2.36 Å and 2 Sc at 2.53 Å", "B3": "3 B (1 at 1.69, 1 at 1.72 and 1 at 1.88 Å), 2 Rh at 2.27 Å and 4 Sc (2 at 2.66 and 2 at 2.67 Å)"}, "lowest_mixture_of_other_formulas": [{"formula": "Sc2RhB6", "space_group": "Pbam", "share_of_atoms": 0.75, "formation_energy_eV_per_atom": -0.787, "structure_is_from": "the Materials Project"}, {"formula": "RhB", "space_group": "P6_3/mmc", "share_of_atoms": 0.167, "formation_energy_eV_per_atom": -0.435, "structure_is_from": "the Materials Project"}, {"formula": "B", "share_of_atoms": 0.083}], "energy_above_that_mixture_meV_per_atom": 8}, "notes_on_the_results": {"notes": ["Another structure of this formula, one built by analogy with a form of ScCoB₄, in space group Pbam, lies 1 meV per atom above the crystal, which counts as a tie, and has nearly the same volume.", "No lower state came from starting with parallel or opposed spins.", "Its electrons could fill whole bands, but these overlap the next by at least 1.67 eV."]}, "run_times": {"relaxation_and_ground_state": ["The learned potential PET-MAD, first guess at the structure, which DFT may not use (12 atoms): 17 s on 4 vCPUs (AMD EPYC).", "r²SCAN single point, 8 runs (12 atoms): from 7 s (288 k-points, light settings) to 19 s (288 k-points, spin-polarised, light settings) on 4 vCPUs (AMD EPYC), summing to 1.7 min.", "r²SCAN single point, 4 runs (24 atoms, 144 k-points, spin-polarised, light settings): 9 to 11 s each on 16 vCPUs (AMD EPYC), summing to 41 s.", "r²SCAN relaxation (12 atoms, 336 k-points, 5 steps): 6 s on 16 vCPUs (AMD EPYC).", "r²SCAN single point with band energies (12 atoms, 384 k-points, bands at 322 k-points): 11 s on 16 vCPUs (AMD EPYC).", "Together these used 23 vCPU-minutes."]}}